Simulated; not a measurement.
{"formula": "Li2Pd3B", "space_group": "P4_332", "property": "sound speeds, the Debye temperature, and rough estimates of the thermal conductivity", "method": {"name": "Christoffel's equation for sound, starting from the crystal as relaxed in PBE", "program": "dft", "run_in": "PBE", "by_quantity": ["Debye temperature, longitudinal speed of sound, transverse speed of sound: PBE, from the elastic constants"], "in_general": "The elastic constants, from strained cells in the ground state's own method, give the speeds and the Debye temperature. Cahill's model gives the conductivity of a glass, and Slack's formula a rough one for the crystal, with no scattering calculated and the anharmonicity guessed from Poisson's ratio. In our test on 51 measured crystals, with r²SCAN's elastic constants, Slack's was typically off by a factor of 2.6, either way. The ground state's own program gives the stresses. Our own scripts fit the elastic constants to them, and apply the published formulas."}, "caution": "Some of these results are doubtful; see the notes after them.", "values": {"longitudinal_sound_speed_of_a_polycrystal_in_km/s": 4.7, "shear_sound_speed_of_a_polycrystal_in_km/s": 2.07, "Debye_mean_of_the_sound_speeds_in_km/s": 2.31, "highest_sound_speed_in_any_direction_in_km/s": 5.02, "lowest_sound_speed_in_any_direction_in_km/s": 1.5, "acoustic_impedance_of_a_polycrystal_in_MRayl": 33.9, "Debye_temperature_from_the_elastic_constants_in_K": 290, "least_lattice_thermal_conductivity_at_300_K_by_Cahill's_model_in_W/(m_K)": 0.8, "lattice_thermal_conductivity_at_300_K_by_Slack's_formula_in_W/(m_K)": null}, "structure": {"cell": {"a": 6.818}, "sites": [["Li", "8c", 0.4449, 0.4449, 0.4449], ["Pd", "12d", 0.125, 0.6951, 0.5549], ["B", "4a", 0.125, 0.125, 0.125]], "relaxed_in": "PBE", "starting_structure": "a measured one from the Crystallography Open Database"}, "notes_on_the_results": {"notes": ["Sound, from the elastic constants by the DFT code's PBE: in a polycrystal 4.70 km/s lengthwise and 2.07 in shear, from a bulk modulus of 118 GPa, a shear modulus of 31.0 GPa and a density of 7.21 g/cm³. Its acoustic impedance is 33.9 MRayl.", "The three waves' speeds in km/s are 4.41, 2.57 and 2.57 along a. Over all directions they range from 1.50 to 5.02.", "Debye temperature: 290 K, from a mean speed of 2.31 km/s, which is over the single crystal's directions and weights the slowest waves most.", "Cahill's model gives 0.80 W/(m K) at 300 K for the conductivity that its lattice would have as a glass, which is roughly the least that it could have.", "In PBE it is a metal, whose electrons carry and scatter heat, so Slack's estimate is left out.", "A strain moves atoms by up to 0.10 Å, so a constant may depend on the strain's size."]}, "run_times": {"this_calculation": ["PBE relaxation in a fixed cell for the elastic constants, 3 runs (24 atoms, 10×10×10 k-mesh): from 26 s (3 steps) to 10 min (10 steps) on 16 vCPUs (AMD EPYC), summing to 17 min.", "PBE single point for the elastic constants (24 atoms, 10×10×10 k-mesh): 9 s on 16 vCPUs (AMD EPYC).", "Together these used 4.5 vCPU-hours."]}}